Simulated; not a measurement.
{"what": "Modifying a surface, as before an etch: added HF, on AlN(10-10), with one OH on each top Al and one H on each top N", "coverage": "8 HF molecules in the cell, which is 8.6 per nm², or 4/3 for each (1×1) cell of the unreconstructed face", "series": "The coverage changes, through 1, 2, 4, 6 and 8 in the cell.", "method": "Plane-wave PAW DFT in our DFT code, with a smooth cutoff centred on 570 eV, a Γ-centred 2×2 mesh, a dipole correction, and Gaussian smearing of 0.02 eV, extrapolated to zero. Slabs and gases were relaxed in r²SCAN+rVV10. RPBE, rev-vdW-DF2 and HSE06 are single points on the r²SCAN+rVV10 structures and lattice, and of those only rev-vdW-DF2 has dispersion. The cell keeps the untreated lattice, so a modified layer can be strained. Energies have no zero-point, thermal or spin–orbit terms, and none is a barrier. Each slab's energy had a search for lower electronic states, spin-polarised ones included (a lighter one in HSE06). Each gas is the lowest of a few shapes, in each functional's own lowest spin, which needn't be the measured ground state.", "starting_surface": "Al₄₈H₂₄N₄₈O₁₂, over 92.6 Å². The slab was cut from the bulk crystal, with 4 bilayers and the same ending on its back. That and the lowest 2 bilayers are held. The best arrangements from annealing with the learned potential PET-MAD-S were at most 0.01 eV lower in DFT.", "search": "Basin hopping with short anneals, on the learned potentials PET-MAD-XS and PET-MAD-S (1.6), which have no spin, tried 17,490 structures, with the added atoms on the surface, in its bonds and beneath it. From the lowest, 400 more were tried on another learned potential. The lowest structures with other added elements were also tried here, first on a learned potential. The surface's own atoms could move, but none was added or lost. A structure didn't count if a molecule had come off (but for a hydride that hydrogen bonds hold), if two like added atoms had bonded, if one lay among the held atoms, or if it stood over 6 Å above the starting top. DFT calculated 20 of them and relaxed 15, with PET-MAD-S choosing the optimiser's steps. The lowest in this cell needn't be the real surface's form, nor one that it can reach.", "known_errors": "This surface's values haven't been checked against measurements. On elemental metals, r²SCAN+rVV10 overbound 14 measured adatoms by a mean 12% of their bonds (0.41 eV), and RPBE erred by 5%. Against nine measured enthalpies of reactions among main-group gases, the bare electronic energies were off by a mean 2% (0.16 eV) in r²SCAN+rVV10, 8% in RPBE, 5% in rev-vdW-DF2 and 2% in HSE06. Against four of tungsten's fluorides, which also lack spin–orbit coupling, r²SCAN+rVV10 overbound by a mean 7% (0.9 eV). Removal energies haven't been checked against measurements, and aren't etch rates. They can jump by several eV between coverages, with how well the hole heals. Of about 1,600 whose remaining atoms another calculation also reached, a fifth were over 10% lower with the rest in its lowest known form. RPBE's removal energies can be far below the others'. In one test each on Si, TiN and HfO₂, relaxing the slabs in RPBE at its own volume raised them by 1, 5 and 19% (up to 0.65 eV), which closed under a fifth of that difference. A second search, twice as hard and from another seed, ended over 0.05 eV a cell above or below the first in 3 of 78 plain overlayers, and in 33 of 76 rebuilt layers. Those 33 differed by a median 3% of the mean reaction energy (0.04 eV), and four by over 10%. On the same structures and one k-point, VASP differed from our DFT code by a mean 0.7% in both 173 reaction energies (0.01 eV) and 100 removal energies (0.03 eV). Lower structures can still have been missed. A rebuilt layer's shift of levels depends on the structure that its search ended in, which all the methods share. In 76 such layers a second search moved it by a mean 22% (0.24 eV) in r²SCAN+rVV10, and by up to 2 eV, with a change of sign. It moved 78 plain overlayers' shifts by a mean 4%, and seven of those by 0.05 to 0.5 eV.", "lowest_structure_in_r²SCAN+rVV10": "Back bonds broken in the cell: 16 (14 of them to the starting surface's bridging OH, NHₓ or F). Added atoms that lie beneath a neighbour, other than H on N, O or a halogen: 0. Atoms other than H, N, O, S and halogens that lie over 1.2 Å from the starting places that they best match: 1 Al (up to 2.4 Å; 1 lifted by over 1.5 Å, and at most 1.6). Still whole: 0 of the 8 HF. New bonds to the starting surface's terminal groups aren't counted, though those can take part. Formed, and still on the surface: 6 NH₃ (4 bonded to an atom of the surface).", "reaction_energies_eV (negative is downhill)": [{"reaction": "HF(g) → HF(surface, split or whole)", "mean_from_the_starting_surface": {"r²SCAN+rVV10": -2.08, "RPBE": -1.52, "rev-vdW-DF2": -1.9, "HSE06": -1.75}, "methods_on_its_sign": "they agree", "mean_from_6_to_8_in_the_cell": {"r²SCAN+rVV10": -1.84, "RPBE": -0.81, "rev-vdW-DF2": -1.54, "HSE06": -1.32}}], "taking_off_an_atom": {"about": "The energy to take one atom of the surface into the gas, alone or with ligands from within 5 Å. PET-MAD-S ranked up to 12 unlike atoms that have enough within that reach, mostly with only their own and the nearest others, and DFT relaxed what the easiest of those left behind. That had no further search, so each value is an upper bound on its reaction's energy in this cell. A lone atom was taken from a modified site. Bonds and moves are net changes, since a like atom can drop into the hole. Only these products were tried.", "from_this_surface": [{"leaves_as": "AlF₃(g)", "its_unpaired_electrons_in_r²SCAN+rVV10": 0, "energy_eV": {"RPBE": 2.33, "rev-vdW-DF2": 3.7, "HSE06": 3.38}, "methods_on_the_sign": "they agree", "bonds_cut": {"Al–O": 1, "Al–F": 1}, "net_bonds_gained_by_the_rest": {"Al–F": -2}, "its_ligands": "It had 3 of its 3 ligands already.", "atoms_tried": 2, "largest_move_of_the_rest_Å": 1.09}, {"leaves_as": "NH₃(g)", "its_unpaired_electrons_in_r²SCAN+rVV10": 0, "energy_eV": {"RPBE": 0.16, "rev-vdW-DF2": 0.45, "HSE06": 0.32}, "methods_on_the_sign": "they agree", "its_ligands": "It had 3 of its 3 ligands already.", "atoms_tried": 4, "largest_move_of_the_rest_Å": 0.28}]}, "the_modified_layer": {"about": "All in r²SCAN+rVV10, as means over each group. For the surface's own atoms, two numbers are the values before and after the modification. Bonds are judged by distance. A back bond joins two of the starting surface's atoms, other than H and terminal groups, and counts as broken once it's 25% longer or another atom has gone into it. ICOHP (more negative for a stronger covalent bond, and not a bond energy) and the bond order ICOBI come from our DFT code's own, still provisional projection, and compare only between bonds of the same elements. Bader's charges are left out where their basins are in doubt. Löwdin's depend on the projection, and show only trends. The starting surface already has atoms like the added ones, so which count as added, here and in the structure, goes only by matching their places, and differs from the net change. That also counts any contact that has only slipped across our limit for a bond, with hardly a move.", "added_atoms": [{"atoms": "5 F, bonded to 2 Al", "height_over_those_Å": 1.02, "Bader_charge_e": -0.91, "Löwdin_charge_e": -0.52, "F–Al": {"length_Å": 1.97, "range_Å": [1.88, 2.1], "ICOHP_eV": -4.02, "ICOBI": 0.3}}, {"atoms": "3 F, bonded to 1 Al", "height_over_those_Å": 0.55, "Bader_charge_e": -0.88, "Löwdin_charge_e": -0.56, "F–Al": {"length_Å": 1.731, "range_Å": [1.71, 1.78], "ICOHP_eV": -6.63, "ICOBI": 0.5}}, {"atoms": "8 H, bonded to 1 N", "height_over_those_Å": 0.27, "Bader_charge_e": 0.38, "Löwdin_charge_e": 0.32, "H–N": {"length_Å": 1.017, "ICOHP_eV": -9.06, "ICOBI": 0.87}}], "net_change_in_the_count_of_H_atoms, by_their_bonds_to_atoms_other_than_H": {"H on N": 14, "H on O": -6}, "lowest_and_highest_added_atom_over_the_starting_top_Å": [-2.53, 2.94], "mean_distance_to_the_nearest_like_added_atom_Å": {"H": 2.04, "F": 2.68}, "the_surface's_atoms": [{"atoms": "2 Al, bonded to 1 F of the added atoms", "rise_Å": 0.11, "Bader_charge_e": [2.52, 2.55], "change_of_Löwdin_charge_e": 0.02, "back_bonds_an_atom": {"before": 3.0, "kept": 3.0}, "kept_back_bonds": {"to": "N", "length_Å": [1.893, 1.951], "ICOHP_eV": [-5.43, -5.09], "ICOBI": [0.576, 0.541]}}, {"atoms": "2 Al, bonded to 2 F of the added atoms", "rise_Å": 0.21, "Bader_charge_e": [2.52, 2.57], "change_of_Löwdin_charge_e": 0.03, "back_bonds_an_atom": {"before": 3.0, "kept": 3.0}, "kept_back_bonds": {"to": "N", "length_Å": [1.893, 1.998], "ICOHP_eV": [-5.43, -4.73], "ICOBI": [0.576, 0.494]}}, {"atoms": "1 Al, bonded to 3 F of the added atoms", "rise_Å": 0.28, "Bader_charge_e": [2.52, 2.59], "change_of_Löwdin_charge_e": 0.1, "back_bonds_an_atom": {"before": 3.0, "kept": 2.0, "broken": 1.0}, "kept_back_bonds": {"to": "N", "length_Å": [1.891, 2.021], "ICOHP_eV": [-5.44, -4.61], "ICOBI": [0.586, 0.492]}}, {"atoms": "1 lifted Al, bonded to 4 F of the added atoms", "rise_Å": 1.6, "Bader_charge_e": [2.52, 2.62], "change_of_Löwdin_charge_e": 0.27, "back_bonds_an_atom": {"before": 3.0, "kept": 0.0, "broken": 3.0}}, {"atoms": "2 N, bonded to 1 H of the added atoms", "rise_Å": 0.0, "Bader_charge_e": [-2.5, -2.04], "change_of_Löwdin_charge_e": 0.12, "back_bonds_an_atom": {"before": 4.0, "kept": 3.0, "broken": 1.0}, "kept_back_bonds": {"to": "Al", "length_Å": [1.883, 1.93], "ICOHP_eV": [-5.67, -5.42], "ICOBI": [0.609, 0.574]}}, {"atoms": "2 lifted N, bonded to 1 H of the added atoms", "rise_Å": 1.85, "Bader_charge_e": [-2.09, -1.3], "change_of_Löwdin_charge_e": 0.29, "back_bonds_an_atom": {"before": 3.0, "kept": 1.0, "broken": 2.0}, "kept_back_bonds": {"to": "Al", "length_Å": [1.897, 2.013], "ICOHP_eV": [-5.42, -4.44], "ICOBI": [0.558, 0.46]}}, {"atoms": "2 lifted N, bonded to 2 H of the added atoms", "rise_Å": 4.18, "Bader_charge_e": [-2.09, -1.11], "change_of_Löwdin_charge_e": 0.17, "back_bonds_an_atom": {"before": 3.0, "kept": 0.0, "broken": 3.0}}], "broken_back_bonds_in_the_cell": 16, "held_by_hydrogen_bonds_alone": {"NH₃": 2}}, "levels_eV": {"about": "The edges are the highest filled and lowest empty levels on the mesh, from the vacuum over the top face. The whole slab's are often states of its untreated back, so the upper half's take only levels with a third or more of their weight above about the starting slab's middle, and can jump by 1 eV or more as a level crosses that share. They are a thin slab's, which may be surface states, and aren't the bulk's ionisation energy or electron affinity.", "edges": {"r²SCAN+rVV10": {"before": {"whole_slab": [-6.93, -1.84], "upper_half": [-6.93, -1.84]}, "after": {"whole_slab": [-5.12, -0.67], "upper_half": [-5.12, -0.67]}}, "HSE06": {"before": {"whole_slab": [-7.52, -1.68], "upper_half": [-7.52, -1.68]}, "after": {"whole_slab": [-5.73, -0.73], "upper_half": [-5.73, -0.73]}}}, "rise_of_the_vacuum_level_over_the_held_atoms'_potential": {"RPBE": -1.79, "rev-vdW-DF2": -1.76, "HSE06": -1.81}}, "other_structures": {"others_that_r²SCAN+rVV10_relaxed_to_within_0.01_to_0.2_eV_a_cell": 4, "some_with_other_sites_or_bonds (which needn't be the next lowest)": [{"r²SCAN+rVV10_energy_above_this_one_eV_a_cell": 0.09, "added_atoms": "8 H bonded to 1 N; 4 F bonded to 1 Al; 4 F bonded to 2 Al. Broken bonds of the surface's own: 16."}]}, "structure": {"about": "Relaxed in r²SCAN+rVV10, in Cartesian Å, and without its 78 deepest atoms.", "cell": [[10.556, 0.0, 0.0], [-4.685, 8.773, 0.0], [0.0, 0.0, 33.0]], "added": ["H -3.09 7.54 18.27", "H 8.40 2.42 18.25", "H 7.32 2.37 17.02", "H -3.95 7.65 16.88", "F 3.16 0.88 15.66", "F 5.73 2.25 15.66", "H 0.71 0.83 14.78", "H -0.96 5.80 14.77", "F 3.55 3.23 14.72", "F 0.59 8.77 14.66", "F 3.93 5.73 14.51", "F 1.27 4.30 14.50", "F 9.00 2.88 14.48", "F -3.87 7.28 14.48", "H -0.11 8.09 12.80", "H 6.24 0.21 12.79"], "others": ["N -3.01 7.56 17.26", "N 8.31 2.31 17.25", "H -2.52 8.41 17.00", "H 8.74 3.11 16.81", "H 8.32 0.93 15.77", "H -1.88 6.77 15.77", "H 6.50 5.49 15.69", "H 0.03 2.02 15.69", "H 1.63 2.03 15.33", "H 5.63 4.15 15.32", "H -0.53 7.36 15.02", "H 7.07 0.14 15.02", "N 6.30 4.82 14.95", "N 0.70 1.83 14.95", "N -1.33 6.74 14.90", "N 8.04 0.46 14.90", "H 7.15 4.28 14.79", "Al 4.44 1.57 14.77", "H 3.93 8.40 14.76", "Al 2.88 4.49 13.45", "Al 5.56 5.89 13.38", "Al 0.23 3.04 13.38", "Al 8.16 1.62 13.28", "Al -2.35 7.28 13.28", "O 4.37 1.70 12.96", "O 1.72 0.18 12.86", "O 7.11 3.06 12.86", "O -0.70 4.57 12.84", "O 4.80 7.51 12.84", "O 2.03 6.09 12.83", "N 4.56 4.60 12.32", "N 1.85 3.16 12.32", "N -0.80 1.69 12.30", "N 7.25 6.00 12.30", "N -0.66 7.42 12.25", "N 7.10 0.28 12.25", "Al 0.01 0.03 12.18", "Al 8.18 4.39 12.18", "Al 5.43 2.97 12.18", "Al 2.72 1.53 12.18", "Al 0.38 5.84 12.18", "Al 3.15 7.31 12.18", "Al 4.30 5.12 10.51", "Al 1.57 3.66 10.51", "Al -1.14 2.20 10.49", "Al 7.02 6.56 10.49", "Al -0.80 8.05 10.46", "Al 6.66 0.76 10.46", "N 5.73 2.41 10.43", "N 3.02 0.96 10.43", "N -4.40 8.25 10.43", "N 8.48 3.86 10.43", "N 0.67 5.33 10.41", "N 3.41 6.80 10.41"]}, "run_times": ["r²SCAN+rVV10 relaxation of the starting surface in our DFT code, with other functionals' single points (132 atoms): 352 s on 16 vCPUs (AMD EPYC).", "r²SCAN+rVV10 relaxations of a gas in our DFT code, with other functionals' single points, 3 runs (2 to 4 atoms): 56 to 1,851 s each on 8 vCPUs (AMD EPYC).", "r²SCAN+rVV10 relaxations with the treatment undone, in our DFT code (132 atoms): 899 s on 16 vCPUs (AMD EPYC 9755).", "HSE06 single points in our DFT code, from r²SCAN+rVV10's states (132 atoms): 659 s on 32 vCPUs (AMD EPYC 9755).", "basin hopping on the learned potentials PET-MAD-XS and PET-MAD-S (1.6), 2 runs (148 atoms): 4,910 to 7,977 s each on 16 vCPUs (AMD EPYC).", "random changes to structures, with no calculation, 2 runs: 10 to 13 s each on 4 vCPUs (AMD EPYC).", "relaxations with a learned potential, and not DFT, 6 runs (148 atoms): 1 to 41 s each on one shared H100.", "r²SCAN+rVV10 relaxations of a coverage's candidates in our DFT code, with other functionals' single points (148 atoms): 3,771 s on 16 vCPUs (Intel Xeon).", "r²SCAN+rVV10 relaxations of the surfaces that products leave behind, in our DFT code, with other functionals' single points, 2 runs (144 atoms): 417 to 1,726 s each on 16 vCPUs (AMD EPYC 9755, Intel Xeon).", "HSE06 single points in our DFT code, from r²SCAN+rVV10's states (148 atoms): 85 s on one H100."]}